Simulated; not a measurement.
{"material": "amorphous SiO₂/largely crystalline HfO₂ with an oxide layer of 50% Bi and 50% Rb", "family": "dipole layers between amorphous silica and largely crystalline hafnia", "design": {"dopant": "Rb", "codopant": "Bi", "share": 50}, "added_cations_1e14_per_cm2": {"Bi": 3.63, "Rb": 3.63}, "method": "Learned potentials made this structure. NEP89 quenched the two films, and PET-MAD relaxed them, and then, with every mass set to 25 u, melted the middle of the stack at 5000 K, held it at 3200 K for 4.5 ps, cooled it to 1400 K in 9 ps and then to 100 K, and relaxed it. r²SCAN at 500 eV (PAW, Γ point, dipole correction) then relaxed it for up to 12 steps, towards 0.12 eV/Å. Atoms tagged 0 stayed where the potentials put them, and those tagged 2 moved as one body. The undoped stacks' and crystalline oxides' values were calculated beforehand in the DFT code, with the same PAW files. A threshold shift is the vacuum step of a blank, which is the same stack with a layer of HfO₂, less this stack's.", "check_against_measurements": "This method missed its check: for six elements, differences between mean shifts were 0.32 V off, where 0.25 was allowed and predicting no change gives 0.44. That supports a large change's direction, and not its size. The other quantities are unchecked. No measured shift was compared for Bi. No measured shift was compared for Rb.", "limits": "There is no silicon channel, gate metal or fixed charge, and the layer was put at the interface by hand. The potentials have no explicit long-range electrostatics. PET-MAD's energies favour large dipoles more than r²SCAN's do, so it probably exaggerates differences between layers. The slab's free faces can set its gap. The melt's height is fixed by an assumed volume for each oxide, which the added thickness mostly repeats.", "note": "This is one small glass. Its step scatters from glass to glass by 0.6 to 1.2 V, depending on the layer, so only the mean of many is a prediction. A state's shares are as the DFT code divides it among the atoms, and another division would give other shares.", "zero_of_the_shifts": "The blank only adds HfO₂ to HfO₂, which should shift nothing, yet its vacuum step lies 0.26 ± 0.05 V from that of the stack with no layer, for an unknown cause. So the zero of these shifts is unsure by about that much, and those from the blank were mostly more negative than the measured ones.", "threshold_shift_of_all_cells_V": {"mean": -1.422, "standard_error": 0.084, "cells": 125, "mean_from_the_stack_with_no_layer": -1.171}, "r2SCAN": {"vacuum_step_hafnia_less_silica_eV": -0.548, "slab_gap_eV": 3.62, "highest_filled_state_shares": {"Si": 0.0, "O": 0.8, "Hf": 0.04, "Bi": 0.15, "Rb": 0.0}, "lowest_empty_state_shares": {"Si": 0.01, "O": 0.44, "Hf": 0.08, "Bi": 0.41, "Rb": 0.07}, "threshold_shift_V": -0.978, "largest_force_left_eV_per_angstrom": 0.464, "dopants": {"Bi": {"effective_coordination_number": 3.55, "oxygen_bond_angstrom": 2.175, "share_of_its_oxygens_on_Si": 0.23, "share_of_its_oxygens_on_Hf": 0.69}, "Rb": {"effective_coordination_number": 6.64, "oxygen_bond_angstrom": 3.023, "share_of_its_oxygens_on_Si": 0.68, "share_of_its_oxygens_on_Hf": 0.46}}, "Si_O_Si_bridges": 44, "oxygens_on_one_Si": 9, "O_O_bonds": 0}, "structure_from_the_learned_potentials": {"cell_angstrom": [10.5, 10.5, 30.0], "elements": "Si Si O O Si O Si O Si Si O O O O O O Si O O Si O O Si O O O O O Si O O O O Si O O Si Si O O Si O Si Si O O Si Si O O O O O O Si O O O O O O O Si O O Si O Si Si O O Si O O O Hf Hf O Hf Hf O Hf Hf O O O O O O Hf O O O O O O O O O Hf Hf O O O Hf Hf O O O Hf O O O O Hf O Hf O O Hf Hf O Hf Hf Hf Hf O O O O O Hf O Hf O O O O O Hf O O O Hf O Bi O O Bi O Bi Bi O Rb O O Rb Rb O Rb", "tags": "1010111100011110001000011011000000011001111000111010100111000110000100011122122211121221221112212221211211121222212111221211212111222211212111221111111111111111", "positions_angstrom": [[0.808, 3.638, 12.363], [3.743, 7.962, 6.53], [9.943, 7.491, 13.556], [6.683, 7.696, 8.425], [9.63, 6.382, 12.471], [1.278, 7.925, 9.826], [6.782, 10.223, 12.306], [2.704, 5.633, 9.578], [7.82, 4.75, 7.583], [2.595, 2.684, 7.86], [5.491, 1.182, 6.696], [4.204, 10.29, 15.076], [5.539, 6.598, 13.462], [6.129, 0.609, 13.51], [5.817, 10.169, 10.982], [7.615, 5.301, 9.102], [2.109, 6.927, 8.84], [10.08, 1.79, 8.696], [6.271, 6.778, 10.859], [6.416, 6.373, 9.31], [4.412, 10.348, 8.658], [3.906, 3.559, 8.179], [4.159, 0.345, 7.122], [8.202, 0.506, 11.938], [7.034, 8.643, 12.654], [9.396, 4.462, 7.42], [3.702, 1.643, 13.191], [4.174, 1.635, 10.825], [6.806, 7.455, 6.813], [1.114, 6.364, 7.708], [6.284, 1.548, 9.193], [2.072, 2.208, 9.296], [2.573, 7.153, 5.678], [4.028, 4.717, 9.3], [5.128, 5.672, 8.647], [0.149, 3.295, 10.874], [10.133, 7.981, 9.927], [6.64, 1.864, 7.627], [7.368, 5.939, 6.558], [0.057, 5.048, 12.738], [0.756, 2.019, 15.003], [0.321, 2.562, 13.494], [9.727, 10.43, 11.67], [9.496, 8.738, 6.885], [3.752, 9.564, 6.23], [1.523, 3.654, 7.186], [4.733, 1.139, 14.328], [0.586, 2.047, 9.927], [4.441, 4.057, 10.69], [0.493, 5.216, 5.49], [8.007, 6.059, 12.663], [6.892, 3.44, 7.35], [2.11, 2.758, 15.448], [9.544, 8.254, 8.446], [1.056, 6.641, 6.116], [9.755, 6.698, 10.848], [9.464, 9.209, 10.681], [2.407, 3.585, 12.161], [3.296, 7.754, 8.094], [2.926, 1.389, 6.969], [8.011, 1.134, 7.23], [10.435, 9.998, 12.99], [3.946, 2.927, 11.966], [10.473, 7.84, 5.933], [5.292, 7.533, 6.198], [9.605, 1.288, 7.202], [10.063, 10.273, 6.82], [5.102, 0.688, 9.928], [0.107, 3.94, 6.482], [7.954, 8.522, 6.343], [10.096, 2.412, 6.094], [6.684, 7.042, 12.427], [5.162, 3.601, 12.912], [1.844, 4.108, 18.089], [2.052, 3.987, 22.693], [8.771, 0.486, 24.075], [9.18, 0.439, 20.486], [4.77, 7.491, 22.499], [3.525, 0.488, 24.084], [6.186, 2.237, 22.974], [8.543, 2.276, 20.74], [10.358, 9.164, 14.792], [0.422, 2.47, 17.966], [10.022, 3.99, 22.489], [10.146, 2.549, 16.13], [10.021, 0.488, 22.492], [4.821, 2.241, 24.451], [8.778, 8.757, 20.19], [4.77, 0.491, 22.497], [0.938, 5.738, 22.974], [5.169, 7.462, 19.101], [10.41, 7.935, 18.229], [5.007, 0.317, 18.146], [10.019, 7.489, 22.49], [2.051, 7.49, 22.694], [6.243, 9.056, 20.92], [10.069, 2.24, 24.449], [7.629, 9.239, 24.498], [7.628, 5.734, 24.504], [7.088, 7.346, 19.974], [6.185, 9.238, 22.976], [2.034, 7.605, 19.648], [3.385, 2.824, 20.441], [2.378, 2.238, 24.51], [10.462, 7.516, 20.292], [3.525, 3.151, 16.82], [6.206, 5.651, 20.848], [2.379, 9.238, 24.509], [0.585, 9.409, 20.904], [3.523, 7.488, 24.086], [7.3, 0.488, 22.683], [4.771, 3.995, 22.499], [2.05, 0.488, 22.696], [2.29, 1.612, 17.898], [0.938, 2.237, 22.978], [5.949, 2.152, 20.788], [9.358, 4.071, 20.462], [0.795, 0.419, 15.189], [10.07, 9.234, 24.449], [8.774, 7.484, 24.076], [2.068, 4.176, 20.075], [7.627, 2.235, 24.498], [5.575, 0.28, 20.059], [3.872, 7.545, 20.489], [0.937, 9.237, 22.978], [8.775, 9.207, 18.002], [7.301, 3.988, 22.684], [7.538, 7.718, 18.04], [4.941, 3.649, 18.283], [8.846, 9.441, 16.055], [7.297, 7.486, 22.691], [3.523, 3.988, 24.085], [10.069, 5.735, 24.446], [8.774, 3.985, 24.074], [0.678, 5.567, 20.855], [2.989, 8.926, 17.434], [4.82, 5.738, 24.461], [10.089, 0.632, 18.696], [2.377, 5.738, 24.505], [5.038, 3.924, 20.24], [3.561, 5.492, 20.438], [8.777, 6.104, 20.178], [4.822, 9.24, 24.455], [6.183, 5.735, 22.982], [0.602, 2.773, 20.427], [2.147, 10.216, 19.089], [3.893, 4.874, 15.785], [7.534, 0.133, 19.166], [5.572, 4.731, 14.593], [4.994, 2.247, 15.527], [1.889, 7.112, 17.328], [4.955, 9.248, 16.769], [3.792, 9.672, 20.346], [2.719, 9.644, 12.4], [1.112, 7.926, 15.616], [0.396, 0.792, 10.914], [9.186, 5.719, 16.361], [7.54, 3.378, 11.298], [9.517, 3.836, 18.519], [7.26, 2.227, 17.291]]}, "structure_after_r2SCAN": {"cell_angstrom": [10.5, 10.5, 30.0], "elements": "Si Si O O Si O Si O Si Si O O O O O O Si O O Si O O Si O O O O O Si O O O O Si O O Si Si O O Si O Si Si O O Si Si O O O O O O Si O O O O O O O Si O O Si O Si Si O O Si O O O Hf Hf O Hf Hf O Hf Hf O O O O O O Hf O O O O O O O O O Hf Hf O O O Hf Hf O O O Hf O O O O Hf O Hf O O Hf Hf O Hf Hf Hf Hf O O O O O Hf O Hf O O O O O Hf O O O Hf O Bi O O Bi O Bi Bi O Rb O O Rb Rb O Rb", "tags": "1010111100011110001000011011000000011001111000111010100111000110000100011122122211121221221112212221211211121222212111221211212111222211212111221111111111111111", "positions_angstrom": [[0.946, 3.442, 12.383], [3.743, 7.962, 6.53], [10.472, 7.397, 13.138], [6.683, 7.696, 8.425], [9.863, 6.225, 12.272], [1.303, 7.943, 9.799], [6.938, 10.207, 12.08], [2.708, 5.635, 9.585], [7.82, 4.75, 7.583], [2.595, 2.684, 7.86], [5.491, 1.182, 6.696], [4.702, 10.152, 14.787], [5.81, 6.608, 13.514], [6.44, 0.736, 13.222], [5.821, 10.087, 10.888], [7.615, 5.301, 9.102], [2.109, 6.927, 8.84], [10.08, 1.79, 8.696], [6.327, 6.775, 10.868], [6.416, 6.373, 9.31], [4.412, 10.348, 8.658], [3.906, 3.559, 8.179], [4.159, 0.345, 7.122], [8.299, 0.44, 11.504], [7.167, 8.671, 12.574], [9.396, 4.462, 7.42], [3.926, 1.648, 13.149], [4.201, 1.623, 10.784], [6.806, 7.455, 6.813], [1.114, 6.364, 7.708], [6.284, 1.548, 9.193], [2.072, 2.208, 9.296], [2.573, 7.153, 5.678], [4.028, 4.717, 9.3], [5.128, 5.672, 8.647], [0.186, 2.938, 11.004], [10.168, 7.814, 9.877], [6.64, 1.864, 7.627], [7.368, 5.939, 6.558], [0.073, 4.798, 12.691], [1.205, 1.574, 14.883], [0.671, 2.364, 13.551], [9.792, 10.243, 11.541], [9.496, 8.738, 6.885], [3.752, 9.564, 6.23], [1.523, 3.654, 7.186], [5.075, 1.08, 14.13], [0.63, 1.838, 9.914], [4.51, 4.044, 10.651], [0.493, 5.216, 5.49], [8.23, 6.139, 12.577], [6.892, 3.44, 7.35], [2.313, 2.477, 15.675], [9.544, 8.254, 8.446], [1.056, 6.641, 6.116], [9.944, 6.385, 10.621], [9.471, 8.841, 10.848], [2.526, 3.563, 12.115], [3.296, 7.754, 8.094], [2.926, 1.389, 6.969], [8.011, 1.134, 7.23], [10.319, 10.091, 12.993], [4.068, 2.936, 11.93], [10.473, 7.84, 5.933], [5.292, 7.533, 6.198], [9.605, 1.288, 7.202], [10.063, 10.273, 6.82], [5.117, 0.671, 9.902], [0.107, 3.94, 6.482], [7.954, 8.522, 6.343], [10.096, 2.412, 6.094], [6.868, 7.061, 12.395], [5.327, 3.633, 12.815], [2.615, 3.823, 17.921], [2.896, 3.636, 22.312], [9.616, 0.134, 23.694], [9.882, 0.208, 20.195], [5.615, 7.14, 22.118], [4.369, 0.137, 23.703], [7.03, 1.886, 22.593], [9.301, 2.046, 20.398], [10.932, 8.897, 14.502], [1.193, 2.085, 17.653], [10.867, 3.639, 22.108], [10.528, 1.627, 16.038], [10.866, 0.138, 22.111], [5.665, 1.89, 24.07], [9.587, 8.476, 19.916], [5.615, 0.14, 22.116], [1.783, 5.387, 22.593], [5.97, 7.006, 18.824], [11.137, 7.701, 17.896], [5.803, -0.088, 17.737], [10.864, 7.138, 22.108], [2.896, 7.139, 22.313], [7.006, 8.759, 20.54], [10.914, 1.889, 24.068], [8.474, 8.888, 24.117], [8.473, 5.382, 24.122], [7.887, 7.037, 19.664], [7.03, 8.887, 22.595], [2.844, 7.152, 19.142], [4.247, 2.453, 20.086], [3.223, 1.887, 24.129], [11.284, 7.179, 19.878], [4.121, 2.85, 16.812], [7.108, 5.244, 20.486], [3.224, 8.887, 24.128], [1.565, 8.983, 20.522], [4.368, 7.137, 23.705], [8.145, 0.136, 22.302], [5.615, 3.644, 22.118], [2.895, 0.137, 22.315], [3.116, 1.264, 17.776], [1.783, 1.886, 22.597], [6.758, 1.81, 20.41], [10.166, 3.802, 20.097], [1.656, 0.024, 14.719], [10.915, 8.883, 24.068], [9.619, 7.133, 23.694], [2.886, 3.786, 19.88], [8.472, 1.884, 24.116], [6.286, -0.054, 19.688], [4.615, 7.166, 20.122], [1.782, 8.886, 22.596], [9.543, 8.971, 17.76], [8.146, 3.637, 22.303], [8.277, 7.492, 17.763], [5.714, 3.394, 17.927], [9.518, 9.118, 15.797], [8.142, 7.135, 22.31], [4.368, 3.636, 23.704], [10.914, 5.384, 24.065], [9.618, 3.634, 23.692], [1.472, 5.233, 20.499], [3.901, 8.315, 16.899], [5.665, 5.388, 24.08], [10.901, 0.254, 18.466], [3.222, 5.387, 24.124], [5.877, 3.599, 19.912], [4.382, 5.123, 20.21], [9.6, 5.806, 19.745], [5.667, 8.889, 24.074], [7.028, 5.384, 22.601], [1.39, 2.406, 20.119], [2.844, 9.626, 18.617], [4.194, 4.736, 15.703], [8.289, -0.11, 18.876], [5.87, 4.657, 14.512], [5.422, 2.145, 15.317], [2.705, 6.577, 16.744], [5.732, 8.976, 16.225], [4.505, 9.305, 19.909], [2.992, 9.586, 12.297], [1.71, 7.562, 15.213], [0.504, 0.401, 10.637], [9.685, 5.605, 16.303], [7.695, 3.322, 11.233], [10.347, 3.512, 18.158], [7.905, 1.89, 16.888]]}, "run_times": ["melt and quench of 2 cells with the learned potential PET-MAD, 64 runs (160 atoms): 1,852 to 6,949 s each on 4 vCPUs (AMD EPYC, Intel Xeon).", "r²SCAN relaxation, 125 runs (160 atoms): 99 to 931 s each on 16 vCPUs (AMD EPYC, Intel Xeon).", "HSE06 single point, 3 runs (160 atoms): 389 to 431 s each on 16 vCPUs (AMD EPYC)."]}